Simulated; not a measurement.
{"formula": "Na2CuAuF8", "space_group": "P-1", "property": "band gap", "method": {"name": "HSE06, without phonons or spin–orbit coupling, but for the values that name the coupling", "program": "dft", "known_error": "In our one test on a compound with trivalent Cu, Ag or Au, the mixed-valent AgO, HSE06's gap was a few tenths of an eV narrower than the measured one, though it often overstates other metals' gaps between d levels."}, "notes": ["If this gap lies between the filled and the empty d levels of Au and Cu, HSE06 may overstate it, since in pyrite it sets such levels over 1 eV farther apart than GW does (Zhang and Jiang, 2021, Front. Chem. 9, 747972).", "HSE06's band edges were sought on its k-mesh, at points where the ground state's bands lie at or near their edges, and where its own levels pointed to a narrower gap. So a place that symmetry doesn't fix is usually taken from those bands, and is only rough.", "The change that spin–orbit coupling makes to the gap is from HSE06 made self-consistent with it.", "Coordinates of k are in the reciprocal axes of the conventional cell."], "structure": {"cell": {"a": 4.635, "b": 4.932, "c": 7.355, "alpha": 82.26, "beta": 85.93, "gamma": 84.13}, "sites": [["Na", "2i", 0.4784, 0.5182, 0.2359], ["Cu", "1a", 0, 0, 0], ["Au", "1b", 0, 0, 0.5], ["F", "2i", 0.1267, 0.2402, 0.8216], ["F", "2i", 0.1742, 0.1759, 0.2737], ["F", "2i", 0.3145, 0.7733, 0.972], ["F", "2i", 0.3067, 0.7045, 0.5011]], "relaxed_in": "r²SCAN", "starting_structure": "a calculated one from the Alexandria database"}, "values": {"band_gap_eV": 3.39, "gap_type": "indirect", "valence_top_at": "zone-boundary point k = (0.5, 0, 0)", "conduction_bottom_at": "near k = (0.39, 0.41, −0.29)", "least_direct_gap_eV": 3.48, "least_direct_gap_at": "zone-boundary point k = (0.5, 0.5, 0)", "band_gap_with_spin_orbit_eV": 3.13, "least_direct_gap_with_spin_orbit_eV": 3.18}, "ground_state": {"method": "r²SCAN", "program": "dft", "energy_above_hull_meV_per_atom": 35, "band_gap_eV": 1.5, "band_gap_with_spin_orbit_eV": 1.34, "magnetic_order": "none"}, "notes_on_the_results": {"notes": ["In hindsight, the test on AgO probably shows no error of HSE06's."]}, "run_times": {"this_property": ["HSE06 single point with band energies, 2 runs (12 atoms): 5 s (24 k-points, bands at 3 k-points) and 36 s (96 k-points, bands at 7 k-points) on 16 vCPUs.", "HSE06+SOC single point with band energies (12 atoms, 24 k-points, bands at 3 k-points): 2.3 min on 16 vCPUs (Intel Xeon).", "Together these used 48 vCPU-minutes."]}}